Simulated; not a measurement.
{"formula": "PtCd", "space_group": "P4/mmm", "property": "Bader charges", "method": {"name": "r²SCAN, with Bader's analysis of the density", "program": "our DFT code", "known_error": "In our tests on over 100 crystals, our DFT code's and VASP's mean charges of an element differed by 0.01 e in the median, and by about 0.3 e at most, in perchlorates, where our DFT code's match a calculation with all the electrons."}, "notes": ["A Bader charge is not an oxidation state: in a salt it's usually smaller, and in an alloy it also counts how the atoms share the space.", "Our own script averages the atoms' charges, and gives any maximum of the density on a bond between two like atoms of a non-metal or metalloid to those atoms.", "Electrons between the atoms, as in an electride, count as an atom's unless the density has a maximum there.", "The values leave out spin–orbit coupling."], "values": {"mean_charges_e": {"Pt": -0.6, "Cd": 0.6}, "mean_basin_volumes_Å3": {"Pt": 19.6, "Cd": 14.4}}, "structure": {"cell": {"a": 2.978, "c": 3.838}, "sites": [["Pt", "1a", 0, 0, 0], ["Cd", "1d", 0.5, 0.5, 0.5]], "relaxed_in": "r²SCAN", "starting_structure": "a calculated one from the Materials Project"}, "ground_state": {"method": "r²SCAN", "program": "our DFT code", "energy_above_hull_meV_per_atom": 0, "magnetic_order": "none"}, "run_times": {"this_property": ["Our DFT code, r²SCAN single point with Bader charges (2 atoms, 5,808 k-points): 10 s on 4 vCPUs (AMD EPYC)."]}}